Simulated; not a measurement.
{"formula": "NaCuO2", "space_group": "C2/m", "property": "lattice thermal conductivity", "of": {"temperature_K": 600}, "method": {"name": "the phonons' Boltzmann equation with three-phonon, four-phonon and isotope scattering, and wave-like tunnelling between branches, on forces from r²SCAN", "program": "The DFT code, phono3py 4.13 and FourPhonon 1.3, with our own scripts for the force constants", "known_error": "In our test of r²SCAN near 300 K on 7 crystals with such strongly damped phonons, it was typically a factor of 1.4 from the measured value, and mostly too low."}, "notes": ["The conductivity is a mean over directions, for the perfect lattice as it is at 0 K, whether or not that survives to this temperature.", "The force constants were fitted to the forces in 192 randomly displaced supercells, with Born charges found by perturbation theory with r²SCAN.", "The strongest bonds set the cubic forces' share, which says little of a loosely held atom.", "The carriers' medians are weighted by the heat that each mode carries, and that of the free path needn't be the product of the other two. These medians follow whichever modes still carry the heat, so more scattering can raise them.", "The carriers' speed along a direction is only its part that way, and the figures that name no direction are of the mean.", "Branches are counted from the lowest at each wavevector.", "The phonons' mesh has 3,402 wavevectors, and a listed mode's share of the heat is that of all its equivalent wavevectors together. The modes nearest Γ also stand for the longer waves that the mesh misses, so their shares, and those of the lowest frequencies, depend on the mesh. The four-phonon rates are sampled at random, so the lifetime and share of a mode that is scattered mostly that way can be far off.", "Tunnelling between branches is in the conductivity, and is left out of the shares of the heat and of the medians.", "Wavevectors q are in the reciprocal axes of the conventional cell.", "The remaining notes are on the crystal's structure and ground state.", "In our tests on oxides and fluorides of Cu or Ag that is beyond divalent, the gap in r²SCAN was typically 45 to 65% narrower than HSE06's, which may itself be too wide."], "caution": "Some of these results are doubtful; see the notes after them.", "values": {"conductivity_W_per_m_K": 8.3, "conductivity_by_axis_W_per_m_K": {"a": 2.7, "b": 18, "c": 3.4}, "principal_conductivities_W_per_m_K": [2.5, 4.4, 18], "isotopically_pure_conductivity_W_per_m_K": 8.3, "conductivity_in_100_nm_grains_W_per_m_K": 7.0, "conductivity_by_axis_within_one_100_nm_grain_W_per_m_K": {"a": 2.2, "b": 15, "c": 2.7}, "frequency_below_which_heat_is_carried_in_100_nm_grains_cm-1": {"50%": 134, "90%": 323}, "percent_of_heat_by_the_lowest_three_branches_in_100_nm_grains": 68, "lattice_thermal_diffusivity_mm2_per_s": 2.4, "isochoric_heat_capacity_MJ_per_m3_K": 3.39, "heat_carriers": {"median_free_path_nm": 9.8, "median_speed_km_per_s": 4.0, "median_lifetime_ps": 2.1, "percent_of_heat_capacity_that_carries_half_the_heat": 3.3}, "heat_carriers_along_the_best_direction": {"median_speed_km_per_s": 4.4, "median_lifetime_ps": 1.8, "percent_of_heat_capacity_that_carries_half_the_heat": 2.8}, "heat_carriers_along_the_worst_direction": {"median_speed_km_per_s": 1.8, "median_lifetime_ps": 3.0, "percent_of_heat_capacity_that_carries_half_the_heat": 1.0}, "frequency_below_which_heat_is_carried_cm-1": {"50%": 121, "90%": 294}, "percent_of_heat_by_frequency_cm-1": {"0 to 50": 14, "50 to 100": 26, "100 to 150": 21, "150 to 200": 17, "200 to 250": 9, "250 to 300": 5, "300 to 350": 3, "350 to 400": 1, "over 400": 5}, "percent_of_heat_by_branch": {"1": 20, "2": 21, "3": 32, "4": 8, "5": 6, "6": 2, "7 to 12": 12}, "modes_that_carry_the_most_heat": [{"branch": 3, "at": "q = (1/9, 1/21, −1/9)", "equivalent_wavevectors": 4, "frequency_cm-1": 53, "speed_km_per_s": 8.3, "lifetime_ps": 20, "percent_of_heat": 3.0}, {"branch": 3, "at": "q = (0, 1/21, 0)", "equivalent_wavevectors": 2, "frequency_cm-1": 51, "speed_km_per_s": 8.7, "lifetime_ps": 25, "percent_of_heat": 2.3}, {"branch": 2, "at": "q = (1/9, 0, −1/9)", "equivalent_wavevectors": 2, "frequency_cm-1": 17, "speed_km_per_s": 3.3, "lifetime_ps": 100, "percent_of_heat": 1.4}, {"branch": 2, "at": "q = (0, 1/21, 1/9)", "equivalent_wavevectors": 4, "frequency_cm-1": 40, "speed_km_per_s": 4.4, "lifetime_ps": 19, "percent_of_heat": 0.8}, {"branch": 3, "at": "q = (1/9, 2/21, −1/9)", "equivalent_wavevectors": 4, "frequency_cm-1": 101, "speed_km_per_s": 8.0, "lifetime_ps": 6.2, "percent_of_heat": 0.7}, {"branch": 3, "at": "q = (0, 0, 1/9)", "equivalent_wavevectors": 2, "frequency_cm-1": 44, "speed_km_per_s": 6.2, "lifetime_ps": 12, "percent_of_heat": 0.6}, {"branch": 3, "at": "q = (1/9, 0, 0)", "equivalent_wavevectors": 2, "frequency_cm-1": 37, "speed_km_per_s": 5.8, "lifetime_ps": 13, "percent_of_heat": 0.6}, {"branch": 1, "at": "q = (1/9, 1/21, 0)", "equivalent_wavevectors": 4, "frequency_cm-1": 21, "speed_km_per_s": 2.7, "lifetime_ps": 34, "percent_of_heat": 0.5}], "heat_capacity_weighted_anharmonic_linewidth_percent_of_frequency": 4.6, "cubic_forces_at_classical_thermal_displacements_percent_of_harmonic": 23, "four_phonon_percent_of_heat_carrying_phonons_scattering": 25, "tunnelling_percent_of_conductivity": 5}, "structure": {"cell": {"a": 6.387, "b": 2.729, "c": 6.167, "beta": 122.13}, "sites": [["Na", "2a", 0, 0, 0], ["Cu", "2d", 0, 0.5, 0.5], ["O", "4i", 0.1589, 0, 0.727]], "relaxed_in": "r²SCAN", "starting_structure": "a measured one from the Crystallography Open Database"}, "ground_state": {"method": "r²SCAN", "program": "dft", "energy_above_hull_meV_per_atom": 0, "magnetic_order": "none"}, "notes_on_the_results": {"notes": ["The direction of the lowest principal value lies 17° from a.", "The conductivity would be 45% higher without four-phonon scattering, and 5% lower in the relaxation-time approximation.", "Our own correction for the longest sound waves, which phono3py's mesh samples poorly, gives 5% of the conductivity.", "The grains' walls are taken to scatter every phonon. The conductivity in grains includes 0.38 W/(m K) of tunnelling, which was calculated again with the walls' scattering added to the modes' widths. The values by axis within one grain include tunnelling.", "Tunnelling isn't calculated again for the mean values without four-phonon scattering and with one isotope of each element, but is held at 0.38 W/(m K).", "By the fitted force constants, the lowest optical mode at Γ is 160 cm⁻¹, moving the atoms mostly along b, with 80% of its kinetic energy on Na and 15% on Cu; and the lowest mode of the waves that double the cell, at the zone-boundary point q = (1, 0, 0), is 64 cm⁻¹, moving the atoms mostly along b, with 54% of its kinetic energy on Cu, 26% on O and 20% on Na. A mode can be low because its atoms are heavy, so these shares needn't show which atom is held most loosely.", "At 600 K its phonons are strongly damped. Heat then also shifts their frequencies, which is left out, and can change the value by a third or more.", "A separate calculation of its harmonic spectrum, by frozen waves, found no imaginary mode at its own wavevectors."]}, "run_times": {"this_property": ["Drawing of randomly displaced supercells: 1 s on 4 vCPUs (Intel Xeon).", "r²SCAN single point, 192 runs: from 8 s (16 atoms, 3×3×3 k-mesh) to 28 s (32 atoms, 24 k-points) on 4 vCPUs (AMD EPYC), summing to 48 min.", "r²SCAN single point, 4 runs (32 atoms): from 15 s to 20 s (both of those: 63 k-points) on 16 vCPUs (AMD EPYC), summing to 67 s.", "r²SCAN DFPT permittivity and Born charges with their ground state (4 atoms, 480 k-points, further k-points of its own for the field's response): 9 s on 16 vCPUs (AMD EPYC).", "phono3py and FourPhonon, phonon Boltzmann transport with three-phonon scattering and randomly sampled four-phonon processes, after a fit of force constants to given forces (4 atoms, 3,402 three-phonon q-points): 7.9 min on 16 vCPUs (Intel Xeon).", "Together these used 5.6 vCPU-hours."]}}